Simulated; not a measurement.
{"formula": "Fr2MnV2O6Br2", "space_group": "Cmm2", "property": "band gap", "method": {"name": "HSE06, without phonons or spin–orbit coupling, but for the values that name the coupling", "program": "dft", "known_error": "In our tests on 44 magnetic insulators of 3d metals, HSE06 missed the measured gap, mostly an edge of absorption, by 0.7 eV on average, and was usually too wide."}, "notes": ["Whether the gap is direct is judged in the zone of the magnetic cell, which is twice as large as the crystal's primitive cell and folds its bands.", "Excitations within a partly filled d shell can absorb light far below this gap.", "That is with the moments along c, and is only an estimate, since a magnet's band edges may be other states in the two methods.", "The remaining notes are on the crystal's structure and ground state.", "Nearly all the compounds of Fr from which the hull is built are copies of like elements' compounds, so a missing competing phase is likelier than usual.", "r²SCAN+U can choose the wrong magnetic order, or give one to a crystal that really has none."], "structure": {"cell": {"a": 5.682, "b": 17.74, "c": 5.965}, "sites": [["Fr", "4e", 0, 0.3655, 0], ["Mn", "2a", 0, 0, 0.4853], ["V", "4e", 0, 0.1993, 0.4911], ["O", "4c", 0.25, 0.25, 0.3857], ["O", "4e", 0, 0.1106, 0.3956], ["O", "4e", 0, 0.2004, 0.7621], ["Br", "2a", 0, 0, 0.9194], ["Br", "2b", 0, 0.5, 0.477]], "relaxed_in": "r²SCAN+U (U = 1.7 eV on Mn and 1 eV on V)", "starting_structure": "a guess, made by putting other elements into another crystal's structure, with its cell estimated from like compounds, by learned potentials and a fit to DFT's volumes"}, "values": {"band_gap_eV": 3.2, "gap_type": "indirect", "least_direct_gap_eV": 3.23, "band_gap_with_spin_orbit_eV": 3.17, "sizes_of_the_largest_moments_within_atomic_spheres_μB": {"Mn": 4.08}}, "ground_state": {"method": "r²SCAN+U", "program": "dft", "energy_above_hull_meV_per_atom": 13, "band_gap_eV": 2.29, "band_gap_with_spin_orbit_eV": 2.26, "magnetic_order": "antiferromagnetic"}, "notes_on_the_results": {"notes": ["The gap with spin–orbit coupling is HSE06's, less the 0.03 eV that the coupling takes from the gap in r²SCAN+U on this structure."]}, "run_times": {"this_property": ["HSE06 single point with band energies (26 atoms, 9 k-points, bands at 3 k-points, spin-polarised): 39 s on 32 vCPUs (Intel Xeon)."]}}